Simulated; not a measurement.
{"formula": "LiPr2OsO6", "space_group": "P2_1/c", "property": "dielectric response", "method": {"name": "r²SCAN finite displacements for the vibrations and the Born charges, by forces and Berry phases, and HSE06 perturbation theory for the electronic permittivity, at 0 K, in its magnetic order and averaged over that order's domains", "program": "our DFT code", "known_error": "In our tests of this method on magnetic insulators in which HSE06 gave a value, most of them with a U, the electronic permittivity was typically 5% from the measured one (12 crystals, whose mean errors reached 10%), and the static one typically 7% (15, many measured at room temperature, whose mean errors reached 21%), but no tested crystal had 4f in the core or had a moment on a 4d or 5d metal."}, "notes": ["Perturbation theory here doesn't take r²SCAN with spin, so the electronic permittivity is HSE06's, on the same structure.", "The indices and the reflectance, at normal incidence, hold well below the gap and above the vibrations, and the polarisability is by Clausius and Mossotti's relation. A single permittivity is a mean over directions, and the single index and the reflectance follow from the mean electronic permittivity. The principal indices are listed lowest first, and the birefringence is their spread.", "Tensors have x along a and y in the plane of a and b, and a Born tensor is that of the atom at its site's listed position, with a row for each direction of the field. An element's sites are numbered in the structure's order.", "The listed frequencies are harmonic, at Γ and transverse, with each degenerate set given once. Stability away from Γ wasn't calculated.", "The values leave out spin–orbit coupling.", "The remaining notes are on the crystal's structure and ground state.", "Pr is calculated as trivalent, with its 4f electrons held in the core, so their moment and levels are left out. Its PAW file is pslibrary's, regenerated with an added f projector that was set by agreement with VASP.", "Pr's filled 4f level can really lie above the anions' bands, and narrow the gap greatly.", "With spin–orbit coupling a gap in r²SCAN is usually too narrow, so it needn't be nearer the real one than the gap without.", "The ground state's values with spin–orbit coupling are our DFT code's without it, plus the changes that VASP finds in r²SCAN, since our DFT code can't add it with our PAW files that hold 4f electrons in the core.", "The magnetic orders were compared without spin–orbit coupling, which is strong on Os, and can change which is lowest.", "r²SCAN can choose the wrong magnetic order, or give one to a crystal that really has none."], "caution": "Some of these results are doubtful; see the notes after them.", "structure": {"cell": {"a": 5.486, "b": 5.748, "c": 9.505, "beta": 124.84}, "sites": [["Li", "2a", 0, 0, 0], ["Pr", "4e", 0.2348, 0.0622, 0.7489], ["Os", "2d", 0.5, 0, 0.5], ["O", "4e", 0.1661, 0.1917, 0.4556], ["O", "4e", 0.2636, 0.7154, 0.4517], ["O", "4e", 0.3448, 0.0248, 0.2566]], "relaxed_in": "r²SCAN", "starting_structure": "a calculated one from the Materials Project"}, "values": {"static_permittivity": 18.6, "electronic_permittivity": 4.68, "ionic_permittivity": 13.9, "refractive_index": 2.16, "principal_refractive_indices": [2.128, 2.177, 2.181], "birefringence": 0.052, "reflectance_below_the_gap": 0.135, "electronic_polarisability_Å3_per_formula_unit": 16.2, "static_permittivity_tensor": [[20.5, 0, 0.1], [0, 18.5, 0], [0.1, 0, 16.9]], "electronic_permittivity_tensor": [[4.69, 0, 0.09], [0, 4.76, 0], [0.09, 0, 4.58]], "born_charges_e": [{"site": "Li", "mean": 1.43, "tensor": [[1.39, 0.13, -0.16], [-0.11, 1.47, 0.03], [0.16, 0.05, 1.44]]}, {"site": "Pr", "mean": 4.1, "tensor": [[4.24, 0.28, 0.29], [0.19, 4.14, 0.22], [-0.13, 0.52, 3.91]]}, {"site": "Os", "mean": 4.95, "tensor": [[5.04, -0.03, -0.31], [0.6, 4.88, -0.17], [0.51, 0.18, 4.94]]}, {"site": "O1", "mean": -2.4, "tensor": [[-2.98, 0.37, -0.23], [0.31, -2.11, 0.24], [-0.36, 0.14, -2.12]]}, {"site": "O2", "mean": -2.46, "tensor": [[-2.1, -0.45, -0.47], [-0.47, -3.21, -0.59], [-0.46, -0.53, -2.05]]}, {"site": "O3", "mean": -2.43, "tensor": [[-2.37, 0.3, 0.64], [0.3, -2.0, 0.31], [0.61, 0.28, -2.92]]}], "infrared_active_frequencies_cm-1": [76, 100, 102, 146, 147, 151, 158, 174, 178, 269, 269, 286, 297, 300, 308, 320, 329, 334, 336, 356, 373, 376, 383, 393, 406, 441, 456, 551, 557, 565, 569, 574, 618], "permittivity_that_each_adds": [0.13, 0.01, 0.04, 0.33, 2.23, 1.15, 0.57, 0.87, 0.67, 0.79, 0.07, 0.14, 0.09, 0.12, 1.59, 0.95, 0.09, 0.1, 0.5, 0.22, 0.72, 0.3, 0.54, 0.34, 0.44, 0.01, 0.03, 0.04, 0.27, 0.34, 0.0, 0.24, 0.01], "other_optical_frequencies_cm-1": [102, 102, 137, 143, 153, 169, 214, 229, 252, 266, 292, 301, 356, 383, 403, 421, 425, 468, 564, 576, 578, 637, 693, 707], "highest_polar_longitudinal_frequency_cm-1": 689}, "ground_state": {"method": "r²SCAN", "program": "our DFT code", "energy_above_hull_meV_per_atom": 0, "magnetic_order_without_4f_moments": "antiferromagnetic"}, "notes_on_the_results": {"notes": ["Of the 13.9 that the ions add to the mean permittivity, 2.23 comes from the vibration at 147 cm⁻¹ (kinetic energy 48% Pr, 40% Os and 11% O), 1.59 from that at 308 cm⁻¹ (61% Li and 33% O) and 1.15 from that at 151 cm⁻¹ (45% Os, 43% Pr and 10% O). The lowest vibration that adds 0.1 or more is at 76 cm⁻¹ (58% Pr, 31% Os and 10% O), and adds 0.13. The polar vibrations' mean frequency, weighted by what each adds and taken over inverse squares, is 203 cm⁻¹.", "The lowest optical vibration's kinetic energy is 58% Pr, 31% Os and 10% O, and the highest one's 100% O.", "Where the gap without exact exchange is narrow or closed, as it is here, HSE06's electronic permittivity can be far off.", "The structure's symmetry forbids piezoelectricity.", "A comparison in PBEsol, with a U of 2.5 eV on Os, on the crystal relaxed again, gave no result. One of its runs stopped before its end. That relaxation, and any run in PBEsol with phonons or Berry phases, count in this record's times, but not in its values.", "The remaining notes are on the crystal's structure and ground state.", "The ground state's band edges weren't searched for again with spin–orbit coupling, so its gap with that may be too wide.", "Without a U, the gap in r²SCAN of a compound with moments on an open d shell can be several times too narrow."]}, "run_times": {"this_property": ["Our DFT code, r²SCAN finite-difference Γ-point phonons with their ground state (40 atoms, 48 k-points, spin-polarised): 3.4 h on 16 vCPUs (AMD EPYC).", "Our DFT code, r²SCAN single point with Berry-phase polarisation, 61 runs (40 atoms, 5×5×5 k-mesh, spin-polarised): 59 s to 3.0 min each on 16 vCPUs (AMD EPYC), summing to 2.1 h.", "Our DFT code, HSE06 single point (40 atoms, 16 k-points, spin-polarised): 21 min on 16 vCPUs (AMD EPYC).", "Our DFT code, HSE06 DFPT permittivity and Born charges with their ground state (40 atoms, 16 k-points, spin-polarised): 68 min on 32 vCPUs (AMD EPYC).", "Our DFT code, PBEsol+U single point, 2 runs (40 atoms, spin-polarised): 25 s (3×3×3 k-mesh) and 72 s (90 k-points) on 16 vCPUs (AMD EPYC).", "Our DFT code, PBEsol+U relaxation (40 atoms, 3×3×3 k-mesh, spin-polarised, 6 steps): 51 s on 16 vCPUs (AMD EPYC).", "Our DFT code, PBEsol+U single point with band energies, 2 runs (40 atoms, 90 k-points, spin-polarised): 88 s (bands at 24 k-points) and 1.8 min (bands at 93 k-points) on 16 vCPUs (AMD EPYC).", "Our DFT code, PBEsol+U DFPT Γ-point phonons, permittivity and Born charges with their ground state, unfinished (40 atoms, 48 k-points, spin-polarised): 4.2 h on 16 vCPUs (AMD EPYC).", "Together these used 199 vCPU-hours."]}}